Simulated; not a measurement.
{"formula": "Sc3CrO6", "space_group": "R-3", "property": "relaxed structure and ground state", "method": {"name": "revPBE+D3", "program": "dft", "in_general": "The crystal is relaxed with density functional theory in a plane-wave PAW code, using revPBE+D3, with spin. That is revPBE, a GGA functional, with the D3(BJ) correction for dispersion forces. DFT starts from a learned potential's guess (PET-MAD or PET-OMat) where that lies near the starting structure, and from the starting structure too where the guess goes far. A few collinear magnetic orders are tried wherever a moment survives, and the relaxation keeps the starting symmetry unless such an order lowers it. All this is at 0 K, for perfectly ordered crystals, without zero-point energy, spin–orbit coupling or a Hubbard U."}, "values": {"volume_Å3_per_atom": 11.33, "density_g_per_cm3": 4.15, "formation_energy_eV_per_atom": -3.133, "band_gap_eV": 2.15, "least_direct_gap_eV": 2.18, "magnetic_order": "antiferromagnetic", "net_spin_moment_μB_per_formula_unit": 0.0, "largest_atomic_spin_moment_μB": 2.38}, "structure": {"cell": {"a": 8.775, "c": 10.192}, "sites": [["Sc", "18f", 0.0431, 0.2674, 0.2043], ["Cr", "3a", 0, 0, 0], ["Cr", "3b", 0, 0, 0.5], ["O", "18f", 0.0235, 0.2078, 0.4002], ["O", "18f", 0.0276, 0.1872, 0.8787]], "relaxed_in": "revPBE+D3", "starting_structure": "a calculated one from the Alexandria database", "before_relaxation": {"space_group": "R-3", "cell": {"a": 8.86, "c": 10.345}, "sites": [["Sc", "18f", 0.0423, 0.267, 0.2058], ["Cr", "3a", 0, 0, 0], ["Cr", "3b", 0, 0, 0.5], ["O", "18f", 0.025, 0.2104, 0.4011], ["O", "18f", 0.0273, 0.1868, 0.8772]]}}, "notes_on_the_results": {"notes": ["Relaxed Sc₃CrO₆: space group R-3, 20 atoms in the primitive cell, 11.33 Å³ per atom, 4.15 g/cm³", "Neighbours: Sc has 6 O at 2.05 to 2.18 Å. Cr1 has 6 O at 1.97 Å [CrO₆ octahedron, angles 85 to 95°]. Cr2 has 6 O at 2.01 Å [CrO₆ octahedron, angles 83 to 97°]. O1 has 1 Cr at 2.01 Å and 3 Sc (1 at 2.05, 1 at 2.16 and 1 at 2.18 Å). O2 has 1 Cr at 1.97 Å and 3 Sc (1 at 2.09, 1 at 2.10 and 1 at 2.14 Å). The shortest Sc–Cr distance is 3.02 Å and Sc–Sc 3.23 Å.", "Formation energy: −3.133 eV per atom, from hcp Sc (space group P6_3/mmc), antiferromagnetic bcc Cr (space group Im-3m) and O₂ molecules.", "Magnetism: antiferromagnetic, with no net moment. Spins are opposed in half of the Cr1–Cr2 pairs at 5.10 Å and in half at 5.34 Å. The spins form (001) layers 1.7 Å apart, two up and two down. The moments within atomic spheres, whose radii are about 0.4 of each atom's shortest bond and so grow with it, are Cr1 ±2.30, Cr2 ±2.38 μB.", "This is the lowest state found from eight collinear starts. On the structure relaxed from parallel spins, rougher runs with fewer k-points give the states these energies in meV per Cr, by the share of pairs that are opposed: this order (half of Cr1–Cr2 at 5.10 Å, half at 5.34 Å, all of Cr1–Cr1 at 6.10 Å and all of Cr2–Cr2 at 6.10 Å), −1.5; none of Cr1–Cr2 at 5.10 Å, 2/3 at 5.34 Å, 2/3 of Cr1–Cr1 at 6.10 Å and 2/3 of Cr2–Cr2 at 6.10 Å, −1.0; all of Cr1–Cr2 at 5.10 Å, 1/3 at 5.34 Å, 2/3 of Cr1–Cr1 at 6.10 Å and 2/3 of Cr2–Cr2 at 6.10 Å, −0.8; parallel, 0. With the full k-points, and relaxed only where that promised a gain, this state lies 1.5 meV per Cr below parallel spins. Relaxing this order promised next to no gain, so its structure is the one to which the parallel start relaxed. The list leaves out further states, from −0.7 up.", "Band gap (revPBE+D3): 2.15 eV, indirect. The least direct gap is 2.18 eV. That is in the zone of the magnetic cell, which is twice as large as the crystal's primitive cell and folds its bands."]}, "run_times": {"this_calculation": ["The learned potential PET-OMat, first guess at the structure, which DFT may not use (20 atoms): 12 s on 4 vCPUs (AMD EPYC).", "revPBE+D3 single point, 5 runs: from 5 s (20 atoms, 32 k-points, spin-polarised, light settings) to 14 s (20 atoms, 54 k-points, spin-polarised) on 4 vCPUs, summing to 47 s.", "revPBE+D3 single point, 10 runs (spin-polarised): from 5 s (20 atoms, 196 k-points) to 7.4 min (80 atoms, 54 k-points) on 16 vCPUs, summing to 9.2 min.", "revPBE+D3 relaxation (20 atoms, 54 k-points, spin-polarised, 5 steps): 5 s on 16 vCPUs (AMD EPYC).", "revPBE+D3 single point with band energies, 2 runs (40 atoms, 108 k-points, spin-polarised): 39 s (bands at 44 k-points) and 43 s (bands at 43 k-points) on 16 vCPUs (AMD EPYC).", "s-dftd3, D3 dispersion energies at several volumes (20 atoms): 1 s on 4 vCPUs (AMD EPYC).", "Together these used 2.9 vCPU-hours."]}}